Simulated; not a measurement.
{"formula": "Ga27As26N", "space_group": "P1", "property": "point defect", "of": {"defect": "As vacancy", "site": ["As", "1a", 0.8742, 0.5021, 0.2193]}, "method": {"name": "HSE06 supercell at one k-point, with the atoms held where r²SCAN left them after a search in PBEsol, and corrected for its size", "program": "VASP 6.6.1, with our DFT code for the band gap and the permittivities, and pydefect 0.10.1 for the correction", "known_error": "Seven anion vacancies' levels were 0.5 eV from measured ones on average."}, "notes": ["Charges from +3 to −3 were calculated, in a supercell of 108 atoms whose images lie 13.8 Å apart. There, at one mean-value k-point, away from Γ, VASP relaxed 22 defect structures with PBEsol, and then, with r²SCAN, the best at each charge that the defect held. A relaxation stops, often at its first step in the second functional, once it is predicted to gain under 4 meV more in the first or 8 meV in the second, and that gain is counted. One that runs out of steps may have up to 50 meV left. The size correction (after Kumagai and Oba) uses a static permittivity of 14.1. Of three sites it is on the one that is lowest at a charge of +3, by 0.00 and 0.03 eV in PBEsol. Its other charges were started only there, and on another site its levels may differ. Of the 26 sites that As has, only three were calculated.", "But for a few atoms, the crystal's cell is nearly 27 copies of a smaller one. The smaller cell's bands and phonon branches are folded into this one's zone, so a gap may be direct, or a state or mode lie at Γ, only by that folding."], "caution": "Some of these results are doubtful; see the notes after them.", "structure": {"cell": {"a": 6.882, "b": 13.181, "c": 14.335, "alpha": 67.9, "beta": 85.42, "gamma": 85.01}, "sites": [["Ga", "1a", 0, 0, 0], ["Ga", "1a", 0.0177, 0.1609, 0.4059], ["Ga", "1a", 0.0405, 0.0774, 0.6989], ["Ga", "1a", 0.1148, 0.2237, 0.1156], ["Ga", "1a", 0.1475, 0.2975, 0.8168], ["Ga", "1a", 0.1812, 0.3713, 0.5194], ["Ga", "1a", 0.2198, 0.4449, 0.2231], ["Ga", "1a", 0.2599, 0.5225, 0.9256], ["Ga", "1a", 0.2938, 0.5942, 0.6295], ["Ga", "1a", 0.3386, 0.6636, 0.334], ["Ga", "1a", 0.3704, 0.7435, 0.0373], ["Ga", "1a", 0.4067, 0.8224, 0.7366], ["Ga", "1a", 0.4372, 0.8952, 0.4421], ["Ga", "1a", 0.482, 0.9686, 0.1477], ["Ga", "1a", 0.5194, 0.041, 0.8449], ["Ga", "1a", 0.573, 0.1292, 0.5289], ["Ga", "1a", 0.605, 0.1901, 0.2831], ["Ga", "1a", 0.6293, 0.2587, 0.9705], ["Ga", "1a", 0.6667, 0.3339, 0.6692], ["Ga", "1a", 0.7044, 0.3786, 0.3759], ["Ga", "1a", 0.7416, 0.4822, 0.0754], ["Ga", "1a", 0.7755, 0.5571, 0.7779], ["Ga", "1a", 0.8087, 0.6281, 0.4793], ["Ga", "1a", 0.8485, 0.6998, 0.1887], ["Ga", "1a", 0.8888, 0.7797, 0.8882], ["Ga", "1a", 0.9213, 0.8525, 0.5898], ["Ga", "1a", 0.9612, 0.9253, 0.2972], ["As", "1a", 0.0252, 0.804, 0.0298], ["As", "1a", 0.0615, 0.8817, 0.7291], ["As", "1a", 0.0897, 0.9627, 0.4333], ["As", "1a", 0.1371, 0.0294, 0.1391], ["As", "1a", 0.1745, 0.1032, 0.8408], ["As", "1a", 0.2103, 0.1797, 0.5378], ["As", "1a", 0.2466, 0.2488, 0.259], ["As", "1a", 0.2868, 0.3262, 0.9562], ["As", "1a", 0.3226, 0.3991, 0.6586], ["As", "1a", 0.368, 0.4664, 0.363], ["As", "1a", 0.3983, 0.5482, 0.066], ["As", "1a", 0.4342, 0.6257, 0.7666], ["As", "1a", 0.4671, 0.6983, 0.4716], ["As", "1a", 0.5096, 0.7718, 0.1768], ["As", "1a", 0.5456, 0.8452, 0.8783], ["As", "1a", 0.5833, 0.927, 0.577], ["As", "1a", 0.6216, 0.9983, 0.2883], ["As", "1a", 0.6572, 0.0671, 0.9875], ["As", "1a", 0.6947, 0.1435, 0.6832], ["As", "1a", 0.7669, 0.2855, 0.1136], ["As", "1a", 0.8032, 0.3612, 0.8104], ["As", "1a", 0.836, 0.4308, 0.5079], ["As", "1a", 0.8742, 0.5021, 0.2193], ["As", "1a", 0.9155, 0.5848, 0.917], ["As", "1a", 0.9494, 0.6567, 0.6188], ["As", "1a", 0.9932, 0.7295, 0.3248], ["N", "1a", 0.7264, 0.2146, 0.3984]], "relaxed_in": "r²SCAN", "starting_structure": "a calculated one from the Open Quantum Materials Database"}, "values": {"host_band_gap_eV": 1.07, "stable_charges": [3, 1, -1], "transition_levels": [{"charges": "+3/+1", "above_valence_band_eV": 0.03, "below_conduction_band_eV": 1.03}, {"charges": "+1/-1", "above_valence_band_eV": 0.71, "below_conduction_band_eV": 0.36}]}, "ground_state": {"method": "r²SCAN", "program": "our DFT code", "energy_above_hull_meV_per_atom": 28, "magnetic_order": "none"}, "notes_on_the_results": {"notes": ["VASP then ran HSE06 on seven of the defect's structures and on the perfect cell, with the atoms held. Those are the states that were stable in r²SCAN or might become so, and the hybrid hasn't tested any other charge. The valence-band top is the perfect cell's highest level, moved by r²SCAN's step from its k-point to the true top, and the gap of 1.1 eV is HSE06's by our DFT code.", "As the Fermi level rises through the gap, the defect's charge goes from +3 to +1, then −1. (+3/+1) lies 0.03 eV above the valence-band top and 1.03 eV below the conduction-band bottom. It takes more than one electron at once (negative U), and there the charge +2 lies 0.21 eV higher. (+1/−1) lies 0.71 eV above the valence-band top and 0.36 eV below the conduction-band bottom. It takes more than one electron at once (negative U), and there the charge 0 lies 0.17 eV higher.", "Counting from the valence-band top, the study from r²SCAN's energies, in the same gap, has (+1/−1) at 0.61 eV.", "At a charge of +3, its 4 nearest Ga (at first 2.43 to 2.49 Å away) move about 0.5 Å outwards. At a charge of +1, its 4 nearest Ga (at first 2.43 to 2.49 Å away) move by up to 0.5 Å outwards and 0.5 Å inwards. At a charge of −1, its 4 nearest Ga (at first 2.43 to 2.49 Å away) move by 0.3 to 0.5 Å inwards.", "That near the valence-band top, and at so high a charge, (+3/+1) may not lie in the gap at all, given the error of the correction for the cell's size.", "The remaining notes are on the crystal's structure and ground state.", "At its size, the gap in r²SCAN is typically 20 to 40% too narrow, by our tests, and can be under half the real one."]}, "run_times": {"this_property": ["Our DFT code, r²SCAN single point (54 atoms, 12 k-points): 3.2 min on 4 vCPUs (Intel Xeon Platinum 8375C).", "Our DFT code, HSE06 single point (54 atoms, 4 k-points): 11 min on 32 vCPUs (AMD EPYC).", "Our DFT code, r²SCAN single point with band energies (54 atoms, 20 k-points, bands at 4 k-points): 61 s on 16 vCPUs (AMD EPYC).", "Our DFT code, r²SCAN DFPT Γ-point phonons, permittivity and Born charges with their ground state (54 atoms, 36 k-points, further k-points of its own for the field's response): 2.4 h on 16 vCPUs (AMD EPYC).", "pydefect, finite-size charge corrections, 31 runs: 2 to 3 s each on 4 vCPUs, summing to 65 s.", "Its runs, timed or not, include those on the perfect crystal, and the semilocal search for the defect's structures."]}}